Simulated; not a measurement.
{"formula": "Ba2MgSnS5", "space_group": "Cmc2_1", "property": "piezoelectric response", "method": {"name": "r²SCAN+rVV10, from the Berry phases and stresses of strained cells, the Born charges and the vibrations at Γ, at 0 K, with the response to a field in r²SCAN", "program": "dft", "known_error": "In our tests of r²SCAN on three crystals like wurtzite, d₃₃ was 2 to 20% from the measured one, and a soft crystal's coefficients, or those whose electrons' and atoms' parts largely cancel, can be much further off."}, "notes": ["The coefficients are the independent ones of one domain, in Voigt's notation, with x along a and y in the plane of a and b. e is for a held strain, and d for a free crystal. Both change sign in the inverted crystal.", "The values leave out spin–orbit coupling."], "caution": "The crystal's structure or ground state is in some doubt; see the notes after the results.", "values": {"largest_longitudinal_e_C_per_m2": 0.43, "largest_longitudinal_d_pC_per_N": 9.8, "largest_shear_d_pC_per_N": 21.3, "size_of_hydrostatic_d_pC_per_N": 4.0, "largest_longitudinal_g_mV_m_per_N": 82.0, "largest_thickness_coupling_k2_percent": 1.8, "largest_shear_thickness_coupling_k2_percent": 8.0, "largest_clamped_film_e31f_C_per_m2": 0.56, "largest_harvesting_figure_GPa": 2.6, "e_C_per_m2": {"e15": -0.52, "e24": 0.27, "e31": -0.13, "e32": 0.27, "e33": 0.11}, "d_pC_per_N": {"d15": -21.3, "d24": 13.9, "d31": -3.9, "d32": 8.5, "d33": -0.6}, "elastic_constants_GPa": {"C11": 93.3, "C12": 29.6, "C13": 29.8, "C22": 47.3, "C23": 32.0, "C33": 69.8, "C44": 19.1, "C55": 24.3, "C66": 26.3}}, "structure": {"cell": {"a": 3.997, "b": 18.593, "c": 12.55}, "sites": [["Ba", "4a", 0, 0.1267, 0], ["Ba", "4a", 0, 0.133, 0.3701], ["Mg", "4a", 0, 0.2245, 0.65], ["Sn", "4a", 0, 0.4377, 0.2373], ["S", "4a", 0, 0.0397, 0.6259], ["S", "4a", 0, 0.2941, 0.0266], ["S", "4a", 0, 0.3156, 0.2979], ["S", "4a", 0, 0.3535, 0.6817], ["S", "4a", 0, 0.4984, 0.4029]], "relaxed_in": "r²SCAN+rVV10", "starting_structure": "a calculated one from the Alexandria database"}, "ground_state": {"method": "r²SCAN+rVV10", "program": "dft", "energy_above_hull_meV_per_atom": 72, "magnetic_order": "none"}, "notes_on_the_results": {"notes": ["The longitudinal e is largest in size along (x, y, z) = (0.83, 0.00, 0.55), at −0.43 C/m². Of that, +0.21 comes from the electrons with the atoms held, and −0.64 from the atoms' shifts.", "A plate's most nearly longitudinal thickness vibration has a coupling k² of up to 1.8%, with the plate's normal along (x, y, z) = (0.00, 0.85, 0.53). Along it, the static permittivity with the cell held is 11.3, and the stiffness against stretching is 58 GPa. A shear thickness vibration's k² is up to 8.0%, with the normal along a. Its motion is along (x, y, z) = (0.00, 0.00, 1.00), with an e of 0.52 C/m² in size and a stiffness at zero field of 24.3 GPa. The static permittivity along that normal is 14.3.", "In a film that its substrate holds in the plane, the transverse coefficient e₃₁,f, which is the charge on its faces for a stretch in the plane, is up to 0.56 C/m² in size, with the film's normal along (x, y, z) = (0.81, 0.00, 0.58). With that normal, e₃₁,f is +0.56 C/m² for a stretch along (x, y, z) = (−0.58, 0.00, 0.81), against +0.32 for one across that. Of the +0.56, −0.24 comes from the electrons with the atoms held, and +0.80 from the atoms' shifts. The harvesting figure e₃₁,f²/ε is up to 2.6 GPa, with the normal along (x, y, z) = (0.80, 0.00, 0.59), where the film's relative permittivity is 13.7.", "In size, the largest longitudinal d is 9.8 pC/N, along (x, y, z) = (0.81, 0.00, 0.58). The largest voltage coefficient g of a plate with electrodes on its faces, which is d over the free crystal's permittivity, both along its normal, is 82.0 mV m/N, along (x, y, z) = (0.00, 0.83, 0.56). The largest shear coefficient of any cut is 21.3 pC/N in size, with the field along a, and the shear in a plane that contains the field. The hydrostatic coefficient, which is the polarisation that an equal pressure on all sides gives, is 4.0 pC/N in size. For a field along the polar axis, in whichever sense gives the larger result, the least of the three principal strain coefficients is −3.9 pC/N.", "The remaining notes are on the crystal's structure and ground state.", "At its size, the gap in r²SCAN+rVV10 is typically 20 to 40% too narrow, by our tests, and can be under half the real one."]}, "run_times": {"this_property": ["r²SCAN+rVV10 finite-difference Γ-point phonons with their ground state (18 atoms, 80 k-points): 10 min on 16 vCPUs (Intel Xeon).", "r²SCAN DFPT permittivity and Born charges with their ground state (18 atoms, 80 k-points, 270-point k-mesh for the density and further k-points of its own for the field's response): 2.6 min on 16 vCPUs (AMD EPYC).", "r²SCAN+rVV10 single point with Berry-phase polarisation, 7 runs (18 atoms, 576 k-points): 68 s to 2.8 min each on 16 vCPUs (Intel Xeon), summing to 12 min.", "Together these used 6.6 vCPU-hours."]}}